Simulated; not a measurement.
{"material": "amorphous SiO₂/largely crystalline HfO₂ with an oxide layer of 75% Tb and 25% Ca", "family": "dipole layers between amorphous silica and largely crystalline hafnia", "design": {"dopant": "Tb", "codopant": "Ca", "share": 25}, "added_cations_1e14_per_cm2": {"Ca": 1.81, "Tb": 5.44}, "method": "Learned potentials made this structure. NEP89 quenched the two films, and PET-MAD relaxed them, and then, with every mass set to 25 u, melted the middle of the stack at 5000 K, held it at 3200 K for 4.5 ps, cooled it to 1400 K in 9 ps and then to 100 K, and relaxed it. r²SCAN in our DFT code at 500 eV (PAW, Γ point, dipole correction) then relaxed it for up to 12 steps, towards 0.12 eV/Å. Atoms tagged 0 stayed where the potentials put them, and those tagged 2 moved as one body. The undoped stacks' and crystalline oxides' values were calculated beforehand in our DFT code, with the same PAW files. A threshold shift is the vacuum step of a blank, which is the same stack with a layer of HfO₂, less this stack's. The learned potential is poor for open 4f shells, so it melted Y in place of Tb, and only the DFT relaxation tells the two apart. There Tb is trivalent, with its 4f electrons held in the core, so their levels are left out of the gap.", "check_against_measurements": "This method missed its check: for six elements, differences between mean shifts were 0.32 V off, where 0.25 was allowed and predicting no change gives 0.44. That supports a large change's direction, and not its size. The other quantities are unchecked. No measured shift was compared for Ca. No measured shift was compared for Tb.", "limits": "There is no silicon channel, gate metal or fixed charge, and the layer was put at the interface by hand. The potentials have no explicit long-range electrostatics. PET-MAD's energies favour large dipoles more than r²SCAN's do, so it probably exaggerates differences between layers. The slab's free faces can set its gap. The melt's height is fixed by an assumed volume for each oxide, which the added thickness mostly repeats.", "note": "This is one small glass. Its step scatters from glass to glass by 0.6 to 1.2 V, depending on the layer, so only the mean of many is a prediction. A state's shares are as our DFT code divides it among the atoms, and another division would give other shares.", "caution": "Some of these results are doubtful; see the notes after them.", "zero_of_the_shifts": "The blank only adds HfO₂ to HfO₂, which should shift nothing, yet its vacuum step lies 0.26 ± 0.05 V from that of the stack with no layer, for an unknown cause. So the zero of these shifts is unsure by about that much, and those from the blank were mostly more negative than the measured ones.", "threshold_shift_of_all_cells_V": {"mean": -0.544, "standard_error": 0.074, "cells": 127, "mean_from_the_stack_with_no_layer": -0.282}, "r2SCAN": {"vacuum_step_hafnia_less_silica_eV": -1.074, "slab_gap_eV": 3.81, "highest_filled_state_shares": {"O": 0.95, "Si": 0.0, "Hf": 0.04, "Tb": 0.01, "Ca": 0.0}, "lowest_empty_state_shares": {"O": 0.49, "Si": 0.01, "Hf": 0.08, "Tb": 0.41, "Ca": 0.01}, "threshold_shift_V": -0.419, "largest_force_left_eV_per_angstrom": 0.082, "dopants": {"Ca": {"effective_coordination_number": 5.02, "oxygen_bond_angstrom": 2.309, "share_of_its_oxygens_on_Si": 0.6, "share_of_its_oxygens_on_Hf": 0.5}, "Tb": {"effective_coordination_number": 5.44, "oxygen_bond_angstrom": 2.269, "share_of_its_oxygens_on_Si": 0.33, "share_of_its_oxygens_on_Hf": 0.7}}, "Si_O_Si_bridges": 42, "oxygens_on_one_Si": 12, "O_O_bonds": 0}, "HSE06_on_that_structure": {"vacuum_step_hafnia_less_silica_eV": -1.199, "slab_gap_eV": 4.865}, "structure_from_the_learned_potentials": {"cell_angstrom": [10.5, 10.5, 29.0], "elements": "O Si Si O O Si Si O O Si O O Si O O O O O Si O O O O O O O O O Si O O Si O O O Si Si O O O Si O O O Si O O Si O O Si Si Si O Si O O O O Si O O Si Si Si O Si Si O O O O Hf Hf O Hf Hf O O O Hf Hf O O O O O O O O O O Hf O O O Hf Hf Hf O O O O O O Hf O Hf O O O O O O O O O Hf Hf Hf O O O Hf O O O Hf O O Hf Hf Hf O O Hf O O Hf O O Hf O Hf Tb O Tb O O O O Ca O O O Tb Tb O O O Ca Tb Tb", "tags": "1000101111101001001100001010101011101111000010000101110001101010001001101211121122121222121222211212211122211212112222212111111212112122221111221111111111111111111", "positions_angstrom": [[10.324, 0.249, 9.809], [2.773, 7.508, 6.106], [5.548, 6.995, 6.911], [3.584, 1.217, 7.852], [2.158, 1.184, 10.107], [3.217, 6.475, 8.617], [10.335, 4.528, 10.473], [4.904, 4.24, 13.459], [4.648, 0.714, 10.247], [4.632, 0.019, 11.701], [8.467, 2.461, 9.191], [2.497, 7.604, 7.706], [1.071, 7.423, 16.242], [8.548, 8.969, 5.949], [0.393, 4.509, 6.685], [1.329, 8.103, 12.501], [6.854, 7.806, 7.423], [10.115, 5.268, 9.048], [3.547, 1.564, 9.427], [3.926, 9.039, 11.536], [9.142, 8.653, 8.519], [6.147, 5.694, 6.149], [2.276, 0.732, 5.719], [8.913, 0.657, 7.486], [0.578, 0.961, 12.258], [10.33, 0.14, 5.341], [8.129, 1.834, 11.778], [8.212, 4.478, 7.392], [0.662, 1.343, 10.7], [4.796, 1.503, 5.569], [8.8, 4.32, 11.074], [2.027, 4.667, 6.639], [3.194, 6.889, 10.174], [8.677, 9.784, 11.917], [3.864, 3.131, 9.704], [0.05, 9.358, 8.939], [5.276, 3.904, 9.658], [3.818, 0.624, 12.929], [6.231, 10.311, 12.084], [0.741, 5.647, 11.242], [6.69, 4.342, 6.85], [7.545, 0.778, 5.225], [4.416, 7.71, 5.954], [2.776, 3.269, 6.229], [7.629, 0.341, 11.385], [5.593, 3.934, 7.992], [2.401, 5.958, 5.671], [9.656, 5.201, 7.501], [9.346, 6.672, 6.89], [6.92, 5.887, 12.919], [8.824, 0.057, 5.954], [5.424, 5.378, 12.463], [0.485, 7.303, 11.366], [0.623, 8.191, 9.968], [1.202, 10.078, 6.046], [2.55, 5.073, 8.127], [4.798, 6.534, 8.271], [9.491, 7.308, 12.039], [5.23, 5.089, 10.803], [6.364, 1.635, 5.982], [6.398, 3.028, 10.415], [6.475, 1.238, 7.564], [7.981, 2.994, 10.65], [3.366, 1.736, 6.336], [7.773, 1.135, 8.548], [0.888, 9.844, 7.637], [4.412, 7.542, 11.056], [8.456, 7.984, 7.214], [6.737, 3.186, 5.737], [4.458, 6.756, 12.526], [7.393, 0.182, 9.785], [1.851, 8.677, 5.453], [4.42, 3.449, 19.562], [4.481, 2.06, 23.349], [6.074, 1.999, 19.297], [6.406, 5.769, 17.829], [8.284, 8.321, 19.678], [2.73, 0.912, 23.773], [0.814, 8.679, 17.287], [5.125, 6.181, 16.022], [2.728, 9.978, 22.246], [6.233, 9.976, 22.244], [4.779, 4.149, 17.694], [4.481, 3.313, 21.767], [2.401, 7.516, 19.316], [6.233, 8.604, 23.714], [9.731, 8.603, 23.725], [7.992, 8.565, 21.762], [10.486, 7.428, 15.054], [2.729, 6.165, 23.774], [4.473, 9.644, 17.992], [4.481, 0.589, 21.958], [9.728, 4.723, 22.25], [7.98, 5.841, 21.954], [6.232, 0.912, 23.772], [0.935, 0.48, 18.457], [4.17, 8.493, 19.722], [4.48, 7.311, 23.346], [6.161, 0.24, 18.412], [0.973, 8.565, 21.762], [7.983, 3.315, 21.765], [9.712, 9.853, 20.19], [4.918, 7.116, 18.416], [6.174, 4.523, 20.078], [0.98, 0.592, 21.957], [2.727, 4.724, 22.252], [4.479, 5.838, 21.959], [7.983, 3.474, 19.628], [7.44, 6.651, 19.227], [6.232, 3.353, 23.72], [6.172, 9.52, 20.101], [7.983, 0.592, 21.954], [9.014, 2.044, 18.716], [7.611, 4.117, 17.695], [0.98, 3.314, 21.77], [2.726, 8.604, 23.714], [6.23, 6.163, 23.773], [7.983, 2.059, 23.348], [6.23, 4.725, 22.249], [7.485, 9.105, 15.936], [4.482, 8.564, 21.762], [9.266, 10.208, 15.616], [2.855, 4.699, 20.153], [1.047, 2.179, 19.552], [9.415, 4.329, 15.466], [2.267, 3.674, 15.128], [9.678, 4.481, 20.132], [7.982, 7.311, 23.345], [2.937, 2.066, 19.532], [9.726, 3.351, 23.724], [0.498, 0.098, 16.446], [4.385, 7.936, 16.621], [0.977, 7.312, 23.347], [2.729, 9.847, 20.196], [9.727, 6.159, 23.774], [9.731, 9.973, 22.248], [9.73, 0.908, 23.775], [0.978, 5.84, 21.958], [0.955, 9.046, 19.469], [1.494, 10.289, 14.783], [0.134, 2.052, 16.173], [0.703, 4.012, 16.268], [2.73, 3.354, 23.725], [0.98, 2.058, 23.352], [8.543, 6.222, 14.661], [10.118, 7.449, 19.441], [4.289, 4.318, 15.52], [0.998, 3.638, 18.232], [2.612, 7.702, 15.695], [0.412, 2.996, 10.493], [7.563, 7.029, 16.448], [2.088, 1.766, 13.643], [1.066, 5.975, 17.001], [7.71, 9.343, 18.016], [6.867, 0.764, 16.571], [1.03, 5.706, 19.355], [8.427, 2.33, 16.661], [8.045, 8.357, 14.133], [5.52, 8.978, 15.456], [5.889, 7.73, 10.516], [3.051, 8.888, 13.659], [7.414, 7.914, 11.985], [10.142, 9.297, 13.474]]}, "structure_after_r2SCAN": {"cell_angstrom": [10.5, 10.5, 29.0], "elements": "O Si Si O O Si Si O O Si O O Si O O O O O Si O O O O O O O O O Si O O Si O O O Si Si O O O Si O O O Si O O Si O O Si Si Si O Si O O O O Si O O Si Si Si O Si Si O O O O Hf Hf O Hf Hf O O O Hf Hf O O O O O O O O O O Hf O O O Hf Hf Hf O O O O O O Hf O Hf O O O O O O O O O Hf Hf Hf O O O Hf O O O Hf O O Hf Hf Hf O O Hf O O Hf O O Hf O Hf Tb O Tb O O O O Ca O O O Tb Tb O O O Ca Tb Tb", "tags": "1000101111101001001100001010101011101111000010000101110001101010001001101211121122121222121222211212211122211212112222212111111212112122221111221111111111111111111", "positions_angstrom": [[10.273, 0.243, 9.763], [2.773, 7.508, 6.106], [5.548, 6.995, 6.911], [3.584, 1.217, 7.852], [2.134, 1.107, 10.071], [3.217, 6.475, 8.617], [10.386, 4.481, 10.442], [4.918, 4.098, 13.14], [4.617, 0.722, 10.295], [4.578, 0.06, 11.769], [8.448, 2.461, 9.204], [2.497, 7.604, 7.706], [0.913, 7.109, 15.978], [8.548, 8.969, 5.949], [0.393, 4.509, 6.685], [1.384, 8.007, 12.42], [6.854, 7.806, 7.423], [10.115, 5.268, 9.048], [3.527, 1.535, 9.432], [3.881, 9.077, 11.583], [9.142, 8.653, 8.519], [6.147, 5.694, 6.149], [2.276, 0.732, 5.719], [8.913, 0.657, 7.486], [0.481, 0.86, 12.183], [10.33, 0.14, 5.341], [8.085, 1.83, 11.795], [8.212, 4.478, 7.392], [0.644, 1.3, 10.657], [4.796, 1.503, 5.569], [8.869, 4.281, 11.092], [2.027, 4.667, 6.639], [3.127, 6.946, 10.153], [8.609, 9.741, 11.831], [3.846, 3.099, 9.682], [0.05, 9.358, 8.939], [5.249, 3.882, 9.615], [3.753, 0.646, 13.004], [6.177, 10.393, 12.137], [0.855, 5.573, 11.163], [6.69, 4.342, 6.85], [7.545, 0.778, 5.225], [4.416, 7.71, 5.954], [2.776, 3.269, 6.229], [7.565, 0.339, 11.391], [5.593, 3.934, 7.992], [2.401, 5.958, 5.671], [9.656, 5.201, 7.501], [9.346, 6.672, 6.89], [6.899, 5.793, 12.6], [8.824, 0.057, 5.954], [5.366, 5.343, 12.258], [0.594, 7.229, 11.252], [0.688, 8.183, 9.893], [1.202, 10.078, 6.046], [2.55, 5.073, 8.127], [4.798, 6.534, 8.271], [9.56, 7.226, 11.814], [5.139, 5.159, 10.608], [6.364, 1.635, 5.982], [6.398, 3.108, 10.443], [6.475, 1.238, 7.564], [7.977, 2.996, 10.666], [3.366, 1.736, 6.336], [7.773, 1.135, 8.548], [0.888, 9.844, 7.637], [4.345, 7.607, 11.024], [8.456, 7.984, 7.214], [6.737, 3.186, 5.737], [4.438, 6.726, 12.431], [7.342, 0.206, 9.784], [1.851, 8.677, 5.453], [4.488, 2.926, 19.157], [4.429, 1.44, 22.963], [6.055, 1.509, 19.026], [6.38, 5.292, 17.415], [8.198, 7.836, 19.278], [2.678, 0.292, 23.387], [0.628, 8.352, 17.028], [4.996, 5.655, 15.648], [2.676, 9.358, 21.86], [6.182, 9.356, 21.858], [4.801, 3.643, 17.316], [4.429, 2.693, 21.382], [2.336, 7.009, 18.914], [6.181, 7.983, 23.328], [9.679, 7.982, 23.34], [7.94, 7.945, 21.377], [10.351, 7.173, 14.775], [2.677, 5.544, 23.389], [4.495, 9.1, 17.63], [4.429, -0.031, 21.572], [9.676, 4.102, 21.864], [7.928, 5.221, 21.569], [6.18, 0.291, 23.386], [0.843, 0.19, 18.277], [4.134, 7.972, 19.328], [4.428, 6.691, 22.96], [6.138, -0.221, 18.065], [0.921, 7.945, 21.377], [7.931, 2.695, 21.38], [9.622, 9.327, 19.81], [4.851, 6.548, 18.077], [6.191, 3.996, 19.708], [0.928, -0.028, 21.571], [2.675, 4.104, 21.867], [4.427, 5.218, 21.574], [7.913, 2.841, 19.159], [7.429, 6.148, 18.797], [6.18, 2.733, 23.334], [6.136, 8.979, 19.728], [7.931, -0.028, 21.568], [8.616, 1.347, 18.04], [7.568, 3.638, 17.281], [0.928, 2.694, 21.384], [2.674, 7.984, 23.328], [6.179, 5.543, 23.387], [7.931, 1.439, 22.962], [6.179, 4.105, 21.864], [7.252, 8.774, 15.556], [4.43, 7.943, 21.377], [9.043, 9.995, 15.387], [2.648, 3.876, 19.756], [1.375, 1.92, 19.256], [9.264, 4.007, 15.047], [2.127, 3.483, 14.822], [9.639, 3.816, 19.734], [7.93, 6.691, 22.96], [3.171, 1.448, 18.867], [9.674, 2.731, 23.338], [0.251, -0.157, 16.35], [4.3, 7.389, 16.279], [0.925, 6.692, 22.961], [2.694, 9.321, 19.814], [9.676, 5.539, 23.389], [9.679, 9.353, 21.862], [9.678, 0.288, 23.389], [0.926, 5.219, 21.573], [0.887, 8.583, 19.138], [1.347, 9.971, 14.756], [0.026, 1.74, 15.705], [0.522, 3.712, 15.914], [2.678, 2.734, 23.339], [0.928, 1.438, 22.966], [8.476, 5.938, 14.28], [10.04, 6.962, 19.092], [4.233, 3.759, 15.143], [0.938, 3.196, 17.813], [2.471, 7.336, 15.492], [0.43, 2.944, 10.43], [7.358, 6.658, 16.036], [1.817, 1.472, 13.739], [0.824, 5.646, 16.696], [7.626, 8.896, 17.616], [6.554, 0.285, 16.143], [0.898, 5.236, 18.991], [8.222, 1.866, 16.025], [7.967, 8.13, 13.818], [5.283, 8.498, 15.027], [5.766, 7.842, 10.378], [3.063, 8.781, 13.683], [7.474, 7.798, 11.651], [10.089, 9.102, 13.345]]}, "notes_on_the_results": {"known_limit": "Where our DFT code holds a lanthanide's 4f shell in the core, it uses pslibrary's PAW files with an added f projector. That projector was set by agreement with VASP, so a repeat in VASP isn't wholly independent. "}, "run_times": ["melt and quench of 2 cells with the learned potential PET-MAD, 64 runs (163 atoms): 2,043 to 5,479 s each on 4 vCPUs (AMD EPYC, Intel Xeon).", "r²SCAN relaxation in our DFT code, 127 runs (163 atoms): 131 to 1,026 s each on 16 vCPUs (AMD EPYC, Intel Xeon).", "HSE06 single point in our DFT code, 4 runs (163 atoms): 568 to 912 s each on 16 vCPUs (AMD EPYC, Intel Xeon)."]}